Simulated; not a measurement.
{"series": "On fluorides and fluorinated surfaces, a metal atom takes 2 Me₂amd in exchange for the surface's halide", "what_changes": "the surface", "about": "These values are gathered from the members' own records, and the series may have further members that aren't given here. A pair of members is compared in the methods that have both. The methods disagree on it if two put it in opposite orders, each by more than any stated margin, and it's otherwise too close to tell if one is within that margin. Signs are counted likewise. A percentage is null where the mean size is within the margin. Agreement between methods doesn't show that they're right.", "quantities": [{"quantity": "the energy to take up the last ligand from its acid, in eV", "methods_and_checks": ["A model of a step in thermal atomic layer etching. Materials and reagents are varied systematically, so this pair needn't be a known or workable etch. Each value is the energy of its equation's right side less the left, so a large positive one is a very unfavourable step. What isn't in square brackets is a gas. Each gas is the one written molecule, though some would condense or form dimers, as those of Al and Ga do strongly. Plane-wave PAW DFT, with no zero-point terms. Learned potentials proposed the structures, r²SCAN+rVV10 converged them, and any other method is a single point on those. RPBE has no dispersion term, so can put a state that dispersion binds, as it does a large adsorbed molecule, far too high. This sort missed our check against the temperatures at which chlorosilanes and TiCl₄ begin to etch fluoride powders, which tests only an order. Over 17 cases, the energy of an atom's whole removal from one flat face in r²SCAN+rVV10 put 28 of 38 like pairs (74%) in the measured order, where the mark was 75% and chance gives 50%. Those cases rest on seven slabs, and no other ligand or sort of surface was tested. With two or more ligands on the atom, one search alone can miss a far lower form. "], "members": [{"member": "BaF₂(111)", "note": "[Ba with 1 Me₂amd] + H(Me₂amd) → [Ba with 2 Me₂amd] + HF. Me₂amd is N,N'-dimethylacetamidinate.", "r²SCAN+rVV10": 1.17, "HSE06-D3(BJ)": 1.03, "rev-vdW-DF2": 1.21, "RPBE": 2.05, "ωB97M-V": 1.13}, {"member": "CaF₂(111)", "note": "[Ca with 1 Me₂amd] + H(Me₂amd) → [Ca with 2 Me₂amd] + HF. Me₂amd is N,N'-dimethylacetamidinate. By a learned potential, the surface with 2 Me₂amd on its Ca atom and 2 F fewer is metastable by about 0.3 eV.", "r²SCAN+rVV10": 1.19, "HSE06-D3(BJ)": 1.04, "rev-vdW-DF2": 1.22, "ωB97M-V": 1.16}, {"member": "CdF₂(111)", "note": "[Cd with 1 Me₂amd] + H(Me₂amd) → [Cd with 2 Me₂amd] + HF. Me₂amd is N,N'-dimethylacetamidinate. By a learned potential, the surface with 2 Me₂amd on its Cd atom and 2 F fewer is metastable by about 0.8 eV.", "r²SCAN+rVV10": 0.14, "HSE06-D3(BJ)": 0.07, "rev-vdW-DF2": 0.16, "RPBE": 1.29, "ωB97M-V": 0.13}, {"member": "GaF₃(01-12) at its fivefold site", "note": "[Ga with 1 Me₂amd] + H(Me₂amd) → [Ga with 2 Me₂amd] + HF. Me₂amd is N,N'-dimethylacetamidinate. By a learned potential, the surface with 2 Me₂amd on its Ga atom and 2 F fewer is metastable by about 2.9 eV.", "r²SCAN+rVV10": 0.59, "HSE06-D3(BJ)": 0.81, "ωB97M-V": 0.48}, {"member": "GaF₃(01-12) at its sixfold site", "note": "[Ga with 1 Me₂amd] + H(Me₂amd) → [Ga with 2 Me₂amd] + HF. Me₂amd is N,N'-dimethylacetamidinate. By a learned potential, the surface with 2 Me₂amd on its Ga atom and 2 F fewer is metastable by about 1.7 eV.", "r²SCAN+rVV10": 0.4, "HSE06-D3(BJ)": 0.51, "RPBE": 1.83, "ωB97M-V": 0.3}, {"member": "GaN(0001), with three F for every four top Ga atoms", "note": "[Ga with 1 Me₂amd] + H(Me₂amd) → [Ga with 2 Me₂amd] + HF. With 1 Me₂amd, 5 of the surface's own F have gone to new sites, and that state's energy includes this, on which the methods can differ much. With 2 Me₂amd, the Ga atom has moved 5.2 Å from its site, and is already partly removed, with no bond left to the N of the crystal. Me₂amd is N,N'-dimethylacetamidinate. By a learned potential, the surface with 2 Me₂amd on its Ga atom and 2 F fewer is metastable by about 3.4 eV. Its own record lists a doubt.", "r²SCAN+rVV10": 1.92, "HSE06-D3(BJ)": 1.79, "rev-vdW-DF2": 2.08, "ωB97M-V": 1.86}, {"member": "HfF₄(-111)", "note": "[Hf with 1 Me₂amd] + H(Me₂amd) → [Hf with 2 Me₂amd] + HF. Me₂amd is N,N'-dimethylacetamidinate. This slab ends otherwise than ZrF₄'s of the same face, with two terminal F on the site for one, so their difference isn't the element's.", "r²SCAN+rVV10": -0.03, "HSE06-D3(BJ)": -0.07, "rev-vdW-DF2": 0.08, "RPBE": 1.21, "ωB97M-V": -0.11}, {"member": "HfF₄(100)", "note": "[Hf with 1 Me₂amd] + H(Me₂amd) → [Hf with 2 Me₂amd] + HF. Me₂amd is N,N'-dimethylacetamidinate. By a learned potential, the surface with 2 Me₂amd on its Hf atom and 2 F fewer is metastable by about 0.4 eV.", "r²SCAN+rVV10": 0.04, "HSE06-D3(BJ)": 0.17, "rev-vdW-DF2": 0.37, "ωB97M-V": 0.02}, {"member": "HfF₄(100) with one added HfF₄ unit", "note": "[Hf with 1 Me₂amd] + H(Me₂amd) → [Hf with 2 Me₂amd] + HF. It starts from a rebuilt surface, 0.09 eV below the prepared one in r²SCAN+rVV10, in which the Hf atom has 6 F as neighbours. HSE06-D3(BJ), rev-vdW-DF2 and above all RPBE put the prepared surface below the rebuilt one, which shifts their values wherever only one side is rebuilt. Me₂amd is N,N'-dimethylacetamidinate.", "r²SCAN+rVV10": -0.2, "HSE06-D3(BJ)": -0.37, "rev-vdW-DF2": -0.21, "ωB97M-V": -0.27}, {"member": "InF₃(01-12)", "note": "[In with 1 Me₂amd] + H(Me₂amd) → [In with 2 Me₂amd] + HF. With 2 Me₂amd, 2 of the surface's own F have gone to new sites, and that state's energy includes this, on which the methods can differ much. Me₂amd is N,N'-dimethylacetamidinate. By a learned potential, the surface with 2 Me₂amd on its In atom and 2 F fewer is metastable by about 1.2 eV.", "r²SCAN+rVV10": 0.93, "HSE06-D3(BJ)": 0.89, "rev-vdW-DF2": 0.86, "RPBE": 2.06}, {"member": "LaF₃(0001)", "note": "[La with 1 Me₂amd] + H(Me₂amd) → [La with 2 Me₂amd] + HF. Me₂amd is N,N'-dimethylacetamidinate.", "r²SCAN+rVV10": 0.83, "HSE06-D3(BJ)": 0.64, "rev-vdW-DF2": 0.84, "RPBE": 1.79, "ωB97M-V": 0.76}, {"member": "MgF₂(110)", "note": "[Mg with 1 Me₂amd] + H(Me₂amd) → [Mg with 2 Me₂amd] + HF. Me₂amd is N,N'-dimethylacetamidinate. By a learned potential, the surface with 2 Me₂amd on its Mg atom and 2 F fewer is metastable by about 1.4 eV. Its own record lists a doubt.", "r²SCAN+rVV10": 1.82, "HSE06-D3(BJ)": 1.81, "rev-vdW-DF2": 1.85, "RPBE": 2.98, "ωB97M-V": 1.72}, {"member": "NiF₂(110)", "note": "[Ni with 1 Me₂amd] + H(Me₂amd) → [Ni with 2 Me₂amd] + HF. With 2 Me₂amd, a form with a ligand on a neighbouring atom may lie lower. Me₂amd is N,N'-dimethylacetamidinate. HSE06-D3(BJ) and rev-vdW-DF2 are less sure here. Its own record lists a doubt.", "r²SCAN+rVV10": 1.11, "HSE06-D3(BJ)": 1.27, "rev-vdW-DF2": 0.93, "RPBE": 2.19, "ωB97M-V": 1.12}, {"member": "ScF₃(100) at its fivefold site", "note": "[Sc with 1 Me₂amd] + H(Me₂amd) → [Sc with 2 Me₂amd] + HF. Me₂amd is N,N'-dimethylacetamidinate. By a learned potential, the surface with 2 Me₂amd on its Sc atom and 2 F fewer is metastable by about 1.2 eV. Its own record lists a doubt.", "r²SCAN+rVV10": 1.4, "HSE06-D3(BJ)": 1.44, "rev-vdW-DF2": 1.49, "RPBE": 2.52, "ωB97M-V": 1.35}, {"member": "ScF₃(100) at its sixfold site", "note": "[Sc with 1 Me₂amd] + H(Me₂amd) → [Sc with 2 Me₂amd] + HF. Me₂amd is N,N'-dimethylacetamidinate. By a learned potential, the surface with 2 Me₂amd on its Sc atom and 2 F fewer is metastable by about 0.9 eV. Its own record lists a doubt.", "r²SCAN+rVV10": 0.79, "HSE06-D3(BJ)": 0.94, "rev-vdW-DF2": 1.01, "RPBE": 2.39, "ωB97M-V": 0.76}, {"member": "SnF₄(001)", "note": "[Sn with 1 Me₂amd] + H(Me₂amd) → [Sn with 2 Me₂amd] + HF. With 2 Me₂amd, the Sn atom has moved 2.1 Å from its site, and is already partly removed. Me₂amd is N,N'-dimethylacetamidinate.", "r²SCAN+rVV10": -0.13, "HSE06-D3(BJ)": -0.22, "rev-vdW-DF2": -0.48, "RPBE": 0.02}, {"member": "SrF₂(111)", "note": "[Sr with 1 Me₂amd] + H(Me₂amd) → [Sr with 2 Me₂amd] + HF. Me₂amd is N,N'-dimethylacetamidinate.", "r²SCAN+rVV10": 1.28, "HSE06-D3(BJ)": 1.11, "rev-vdW-DF2": 1.3, "RPBE": 2.12, "ωB97M-V": 1.24}, {"member": "YF₃(010)", "note": "[Y with 1 Me₂amd] + H(Me₂amd) → [Y with 2 Me₂amd] + HF. Me₂amd is N,N'-dimethylacetamidinate. By a learned potential, the surface with 2 Me₂amd on its Y atom and 2 F fewer is metastable by about 0.3 eV.", "r²SCAN+rVV10": 0.81, "HSE06-D3(BJ)": 0.83, "rev-vdW-DF2": 0.91, "RPBE": 2.33}, {"member": "ZnF₂(110)", "note": "[Zn with 1 Me₂amd] + H(Me₂amd) → [Zn with 2 Me₂amd] + HF. Me₂amd is N,N'-dimethylacetamidinate. By a learned potential, the surface with 2 Me₂amd on its Zn atom and 2 F fewer is metastable by about 0.8 eV.", "r²SCAN+rVV10": 0.45, "HSE06-D3(BJ)": 0.52, "rev-vdW-DF2": 0.43, "RPBE": 1.65, "ωB97M-V": 0.41}, {"member": "ZnF₂(110) with one added ZnF₂ unit", "note": "[Zn with 1 Me₂amd] + H(Me₂amd) → [Zn with 2 Me₂amd] + HF. Me₂amd is N,N'-dimethylacetamidinate.", "r²SCAN+rVV10": -0.33, "HSE06-D3(BJ)": -0.4, "rev-vdW-DF2": -0.36, "RPBE": 0.47, "ωB97M-V": -0.33}, {"member": "amorphous AlF₃", "note": "[Al with 1 Me₂amd] + H(Me₂amd) → [Al with 2 Me₂amd] + HF. With 2 Me₂amd, 1 of the surface's own F has gone to a new site, and that state's energy includes this, on which the methods can differ much. Me₂amd is N,N'-dimethylacetamidinate. Its own record lists a doubt.", "r²SCAN+rVV10": 0.0, "HSE06-D3(BJ)": -0.16, "rev-vdW-DF2": 0.01, "RPBE": 1.2, "ωB97M-V": -0.13}, {"member": "amorphous AlOF", "note": "[Al with 1 Me₂amd] + H(Me₂amd) → [Al with 2 Me₂amd] + HF. It starts from a rebuilt surface, 0.21 eV below the prepared one in r²SCAN+rVV10, in which the Al atom has 4 F and 2 O as neighbours. An O and an F have also traded sites about 5 Å from that atom, which gives 0.05 eV of that gain. With 1 Me₂amd, 1 of the surface's own O has changed site. That state's energy includes this, on which the methods can differ much. With 2 Me₂amd, 1 of the surface's own O has changed site. That state's energy includes this, on which the methods can differ much. Me₂amd is N,N'-dimethylacetamidinate. Its own record lists a doubt.", "r²SCAN+rVV10": 1.32, "HSE06-D3(BJ)": 1.35, "rev-vdW-DF2": 1.42, "RPBE": 2.89, "ωB97M-V": 1.17}, {"member": "amorphous Al₂O₃ with 7.2 F per nm²", "note": "[Al with 1 Me₂amd] + H(Me₂amd) → [Al with 2 Me₂amd] + HF. With 1 Me₂amd, the Al atom has moved 2.7 Å from its site. With 2 Me₂amd, the Al atom has moved 2.9 Å from its site. Me₂amd is N,N'-dimethylacetamidinate. The whole face can rebuild to a lower form. Its own record lists a doubt.", "r²SCAN+rVV10": 0.15, "HSE06-D3(BJ)": 0.03, "rev-vdW-DF2": 0.2, "RPBE": 1.17, "ωB97M-V": 0.05}, {"member": "amorphous GaF₃", "note": "[Ga with 1 Me₂amd] + H(Me₂amd) → [Ga with 2 Me₂amd] + HF. Me₂amd is N,N'-dimethylacetamidinate. Its own record lists a doubt.", "r²SCAN+rVV10": -0.34, "HSE06-D3(BJ)": -0.32, "rev-vdW-DF2": -0.29, "RPBE": 1.24, "ωB97M-V": -0.43}, {"member": "amorphous HfF₄", "note": "[Hf with 1 Me₂amd] + H(Me₂amd) → [Hf with 2 Me₂amd] + HF. Me₂amd is N,N'-dimethylacetamidinate. By a learned potential, the surface with 2 Me₂amd on its Hf atom and 2 F fewer is metastable by about 0.6 eV. Its own record lists a doubt.", "r²SCAN+rVV10": 0.63, "HSE06-D3(BJ)": 0.65, "rev-vdW-DF2": 0.77, "RPBE": 2.27, "ωB97M-V": 0.55}, {"member": "amorphous HfO₂ with 6.7 F per nm²", "note": "[Hf with 1 Me₂amd] + H(Me₂amd) → [Hf with 2 Me₂amd] + HF. It starts from a rebuilt surface, 0.21 eV below the prepared one in r²SCAN+rVV10, in which the Hf atom has 5 F and 1 O as neighbours. An O and an F beside that atom have traded sites. Me₂amd is N,N'-dimethylacetamidinate. The whole face can rebuild to a lower form. Its own record lists a doubt.", "r²SCAN+rVV10": 0.35, "HSE06-D3(BJ)": 0.22, "rev-vdW-DF2": 0.39, "RPBE": 1.54, "ωB97M-V": 0.25}, {"member": "fluorinated anatase TiO₂(101), with 10.3 F per nm²", "note": "[Ti with 1 Me₂amd] + H(Me₂amd) → [Ti with 2 Me₂amd] + HF. With 2 Me₂amd, a ligand is mainly bonded to a neighbouring Ti atom. Me₂amd is N,N'-dimethylacetamidinate. By a learned potential, the surface with 2 Me₂amd on its Ti atom and 2 F fewer is metastable by about 0.2 eV.", "r²SCAN+rVV10": 0.56, "HSE06-D3(BJ)": 0.52, "rev-vdW-DF2": 0.58, "RPBE": 1.82}, {"member": "fluorinated bixbyite In₂O₃(111), with 3.4 F per nm²", "note": "[In with 1 Me₂amd] + H(Me₂amd) → [In with 2 Me₂amd] + HF. With 2 Me₂amd, 1 of the surface's own F has gone to a new site, and that state's energy includes this, on which the methods can differ much. Me₂amd is N,N'-dimethylacetamidinate. By a learned potential, the surface with 2 Me₂amd on its In atom and 2 F fewer is metastable by about 1.2 eV.", "r²SCAN+rVV10": 0.57, "HSE06-D3(BJ)": 0.28, "RPBE": 1.99}, {"member": "fluorinated monoclinic HfO₂(-111), with 18.3 F per nm²", "note": "[Hf with 1 Me₂amd] + H(Me₂amd) → [Hf with 2 Me₂amd] + HF. It starts from a rebuilt surface, 1.19 eV below the prepared one in r²SCAN+rVV10, in which the Hf atom has already come out onto the surface, 6.3 Å from its site, and has 6 F as neighbours. An O and an F have also traded sites 8 Å from that atom, which gives 0.2 eV of that gain. With 1 Me₂amd, 1 of the surface's own O has changed site. That state's energy includes this, on which the methods can differ much. With 1 Me₂amd, the Hf atom has moved 6.3 Å from its place in the rebuilt surface. With 2 Me₂amd, 1 of the surface's own O has changed site. That state's energy includes this, on which the methods can differ much. Me₂amd is N,N'-dimethylacetamidinate. The whole face can rebuild to a lower form. Its own record lists a doubt.", "r²SCAN+rVV10": -0.03, "HSE06-D3(BJ)": -0.27, "rev-vdW-DF2": 0.01, "RPBE": 0.65, "ωB97M-V": -0.1}, {"member": "fluorinated monoclinic ZrO₂(-111), with 18.0 F per nm²", "note": "[Zr with 1 Me₂amd] + H(Me₂amd) → [Zr with 2 Me₂amd] + HF. It starts from a rebuilt surface, 0.85 eV below the prepared one in r²SCAN+rVV10, in which the Zr atom has already come out onto the surface, 6.4 Å from its site, and has 6 F as neighbours. An O and an F have also traded sites 8 Å from that atom, which gives 0.2 eV of that gain. With 1 Me₂amd, 1 of the surface's own O has changed site. That state's energy includes this, on which the methods can differ much. With 1 Me₂amd, the Zr atom has moved 6.4 Å from its place in the rebuilt surface. With 2 Me₂amd, 1 of the surface's own O has changed site. That state's energy includes this, on which the methods can differ much. Me₂amd is N,N'-dimethylacetamidinate. The whole face can rebuild to a lower form. Its own record lists a doubt.", "r²SCAN+rVV10": 0.02, "HSE06-D3(BJ)": -0.25, "rev-vdW-DF2": 0.04, "RPBE": 0.7, "ωB97M-V": -0.06}, {"member": "fluorinated rutile SnO₂(110), with 9.3 F per nm²", "note": "[Sn with 1 Me₂amd] + H(Me₂amd) → [Sn with 2 Me₂amd] + HF. With 2 Me₂amd, 2 of the surface's own O have changed site. That state's energy includes this, on which the methods can differ much. With 2 Me₂amd, the Sn atom has moved 2.2 Å from its site, and is already partly removed. Me₂amd is N,N'-dimethylacetamidinate. By a learned potential, the surface with 2 Me₂amd on its Sn atom and 2 F fewer is metastable by about 1.1 eV. Its own record lists a doubt.", "r²SCAN+rVV10": 0.46, "HSE06-D3(BJ)": 0.26, "rev-vdW-DF2": 0.15, "RPBE": 0.45}, {"member": "fluorinated wurtzite ZnO(10-10), with 11.9 F per nm²", "note": "[Zn with 1 Me₂amd] + H(Me₂amd) → [Zn with 2 Me₂amd] + HF. With 1 Me₂amd, 1 of the surface's own O has changed site. That state's energy includes this, on which the methods can differ much. With 1 Me₂amd, the Zn atom has moved 4.6 Å from its site, and is already partly removed. With 2 Me₂amd, 1 of the surface's own O has changed site. That state's energy includes this, on which the methods can differ much. With 2 Me₂amd, the Zn atom has moved 4.2 Å from its site, and is already partly removed. Me₂amd is N,N'-dimethylacetamidinate. The whole face can rebuild to a lower form. Its own record lists a doubt.", "HSE06-D3(BJ)": -0.6, "rev-vdW-DF2": -0.48, "RPBE": 0.87, "ωB97M-V": -0.71}, {"member": "fluorinated α-Al₂O₃(0001), with 10.2 F per nm²", "note": "[Al with 1 Me₂amd] + H(Me₂amd) → [Al with 2 Me₂amd] + HF. It starts from a rebuilt surface, 0.97 eV below the prepared one in r²SCAN+rVV10, in which the Al atom has moved 5.5 Å and has 3 F and 3 O as neighbours. Me₂amd is N,N'-dimethylacetamidinate. Its own record lists a doubt.", "r²SCAN+rVV10": 0.09, "HSE06-D3(BJ)": -0.1, "rev-vdW-DF2": 0.08, "RPBE": 1.24, "ωB97M-V": -0.12}, {"member": "fluorinated α-Al₂O₃(0001), with 15.3 F per nm²", "note": "[Al with 1 Me₂amd] + H(Me₂amd) → [Al with 2 Me₂amd] + HF. With 1 Me₂amd, 1 of the surface's own O has changed site. That state's energy includes this, on which the methods can differ much. With 1 Me₂amd, the Al atom has moved 2.5 Å from its site, and is already partly removed. With 2 Me₂amd, the Al atom has moved 3.0 Å from its site, and is already partly removed. Me₂amd is N,N'-dimethylacetamidinate. Its own record lists a doubt.", "r²SCAN+rVV10": 0.88, "HSE06-D3(BJ)": 0.61, "rev-vdW-DF2": 0.71, "RPBE": 1.35, "ωB97M-V": 0.75}, {"member": "fluorinated β-Ga₂O₃(010), with 11.6 F per nm²", "note": "[Ga with 1 Me₂amd] + H(Me₂amd) → [Ga with 2 Me₂amd] + HF. Me₂amd is N,N'-dimethylacetamidinate. By a learned potential, the surface with 2 Me₂amd on its Ga atom and 2 F fewer is metastable by about 0.4 eV. The whole face can rebuild to a lower form.", "r²SCAN+rVV10": 0.0, "HSE06-D3(BJ)": -0.07, "rev-vdW-DF2": -0.02, "RPBE": 1.22, "ωB97M-V": -0.14}, {"member": "α-AlF₃(01-12) at its fivefold site", "note": "[Al with 1 Me₂amd] + H(Me₂amd) → [Al with 2 Me₂amd] + HF. Me₂amd is N,N'-dimethylacetamidinate. By a learned potential, the surface with 2 Me₂amd on its Al atom and 2 F fewer is metastable by about 2.5 eV.", "r²SCAN+rVV10": 1.76, "HSE06-D3(BJ)": 1.91, "rev-vdW-DF2": 1.8, "ωB97M-V": 1.6}, {"member": "α-AlF₃(01-12) at its sixfold site", "note": "[Al with 1 Me₂amd] + H(Me₂amd) → [Al with 2 Me₂amd] + HF. Me₂amd is N,N'-dimethylacetamidinate. By a learned potential, the surface with 2 Me₂amd on its Al atom and 2 F fewer is metastable by about 2.3 eV.", "r²SCAN+rVV10": 1.51, "HSE06-D3(BJ)": 1.63, "rev-vdW-DF2": 1.57, "RPBE": 3.2, "ωB97M-V": 1.33}, {"member": "α-AlF₃(01-12) with one added AlF₃ unit", "note": "[Al with 1 Me₂amd] + H(Me₂amd) → [Al with 2 Me₂amd] + HF. Me₂amd is N,N'-dimethylacetamidinate. By a learned potential, the surface with 2 Me₂amd on its Al atom and 2 F fewer is metastable by about 0.7 eV.", "r²SCAN+rVV10": -0.16, "HSE06-D3(BJ)": -0.21, "rev-vdW-DF2": -0.12, "RPBE": 0.65, "ωB97M-V": -0.22}, {"member": "α-AlF₃(11-20)", "note": "[Al with 1 Me₂amd] + H(Me₂amd) → [Al with 2 Me₂amd] + HF. Me₂amd is N,N'-dimethylacetamidinate.", "r²SCAN+rVV10": -0.41, "HSE06-D3(BJ)": -0.4, "rev-vdW-DF2": -0.29, "RPBE": 1.11, "ωB97M-V": -0.48}, {"member": "β-PbF₂(111)", "note": "[Pb with 1 Me₂amd] + H(Me₂amd) → [Pb with 2 Me₂amd] + HF. With 1 Me₂amd, 1 of the surface's own F has gone to a new site, and that state's energy includes this, on which the methods can differ much. With 2 Me₂amd, 1 of the surface's own F has gone to a new site, and that state's energy includes this, on which the methods can differ much. Me₂amd is N,N'-dimethylacetamidinate. With a first anionic ligand this site rebuilds locally, which in three cases gained only 0.1 to 0.2 eV in r²SCAN+rVV10. The other methods probably differ mostly over that, and not over the exchange. The vacancy rebuilds likewise. The whole face can rebuild to a lower form. Its own record lists a doubt.", "r²SCAN+rVV10": 0.77, "HSE06-D3(BJ)": 0.57, "rev-vdW-DF2": 0.7, "RPBE": 1.52, "ωB97M-V": 0.72}, {"member": "β-ZrF₄(-111)", "note": "[Zr with 1 Me₂amd] + H(Me₂amd) → [Zr with 2 Me₂amd] + HF. With 2 Me₂amd, the Zr atom has moved 3.3 Å from its site, and is already partly removed. Me₂amd is N,N'-dimethylacetamidinate.", "r²SCAN+rVV10": 0.16, "HSE06-D3(BJ)": 0.24, "rev-vdW-DF2": 0.22, "RPBE": 1.95, "ωB97M-V": 0.11}, {"member": "β-ZrF₄(100)", "note": "[Zr with 1 Me₂amd] + H(Me₂amd) → [Zr with 2 Me₂amd] + HF. Me₂amd is N,N'-dimethylacetamidinate.", "r²SCAN+rVV10": 0.12, "HSE06-D3(BJ)": 0.25, "RPBE": 2.13, "ωB97M-V": 0.14}, {"member": "β-ZrF₄(100) with one added ZrF₄ unit", "note": "[Zr with 1 Me₂amd] + H(Me₂amd) → [Zr with 2 Me₂amd] + HF. It starts from a rebuilt surface, 0.06 eV below the prepared one in r²SCAN+rVV10, in which the Zr atom has 6 F as neighbours. HSE06-D3(BJ), rev-vdW-DF2 and above all RPBE put the prepared surface below the rebuilt one, which shifts their values wherever only one side is rebuilt. With 2 Me₂amd, the Zr atom has moved 2.1 Å from its place in the rebuilt surface, and is already partly removed. Me₂amd is N,N'-dimethylacetamidinate.", "r²SCAN+rVV10": -0.12, "HSE06-D3(BJ)": -0.29, "rev-vdW-DF2": -0.13, "ωB97M-V": -0.19}]}, {"quantity": "the energy for the atom to leave with its ligands, in eV", "methods_and_checks": ["A model of a step in thermal atomic layer etching. Materials and reagents are varied systematically, so this pair needn't be a known or workable etch. Each value is the energy of its equation's right side less the left, so a large positive one is a very unfavourable step. What isn't in square brackets is a gas. Each gas is the one written molecule, though some would condense or form dimers, as those of Al and Ga do strongly. Plane-wave PAW DFT, with no zero-point terms. Learned potentials proposed the structures, r²SCAN+rVV10 converged them, and any other method is a single point on those. RPBE has no dispersion term, so can put a state that dispersion binds, as it does a large adsorbed molecule, far too high. This sort missed our check against the temperatures at which chlorosilanes and TiCl₄ begin to etch fluoride powders, which tests only an order. Over 17 cases, the energy of an atom's whole removal from one flat face in r²SCAN+rVV10 put 28 of 38 like pairs (74%) in the measured order, where the mark was 75% and chance gives 50%. Those cases rest on seven slabs, and no other ligand or sort of surface was tested. With two or more ligands on the atom, one search alone can miss a far lower form. "], "members": [{"member": "BaF₂(111)", "note": "[Ba with 2 Me₂amd] → [vacancy] + Ba(Me₂amd)₂.", "r²SCAN+rVV10": 4.91, "HSE06-D3(BJ)": 4.97, "rev-vdW-DF2": 4.36, "RPBE": 1.88, "ωB97M-V": 5.09}, {"member": "CaF₂(111)", "note": "[Ca with 2 Me₂amd] → [vacancy] + Ca(Me₂amd)₂. By a learned potential, the surface with 2 Me₂amd on its Ca atom and 2 F fewer is metastable by about 0.3 eV.", "r²SCAN+rVV10": 4.68, "HSE06-D3(BJ)": 4.77, "rev-vdW-DF2": 4.05, "RPBE": 1.54, "ωB97M-V": 4.77}, {"member": "CdF₂(111)", "note": "[Cd with 2 Me₂amd] → [vacancy] + Cd(Me₂amd)₂. By a learned potential, the surface with 2 Me₂amd on its Cd atom and 2 F fewer is metastable by about 0.8 eV.", "r²SCAN+rVV10": 4.35, "HSE06-D3(BJ)": 3.84, "rev-vdW-DF2": 3.43, "RPBE": 0.33, "ωB97M-V": 4.26}, {"member": "GaF₃(01-12) at its fivefold site", "note": "[Ga with 2 Me₂amd] → [vacancy] + GaF(Me₂amd)₂. By a learned potential, the surface with 2 Me₂amd on its Ga atom and 2 F fewer is metastable by about 2.9 eV. In r²SCAN+rVV10 the vacancy can heal by 1.1 eV.", "r²SCAN+rVV10": 5.25, "HSE06-D3(BJ)": 4.36, "rev-vdW-DF2": 4.09, "ωB97M-V": 5.23}, {"member": "GaF₃(01-12) at its sixfold site", "note": "[Ga with 2 Me₂amd] → [vacancy] + GaF(Me₂amd)₂. By a learned potential, the surface with 2 Me₂amd on its Ga atom and 2 F fewer is metastable by about 1.7 eV. In r²SCAN+rVV10 the vacancy can heal by 1.0 eV.", "r²SCAN+rVV10": 5.36, "HSE06-D3(BJ)": 4.54, "rev-vdW-DF2": 4.22, "RPBE": 0.49, "ωB97M-V": 5.25}, {"member": "HfF₄(-111)", "note": "[Hf with 2 Me₂amd] → [vacancy] + HfF₂(Me₂amd)₂. This slab ends otherwise than ZrF₄'s of the same face, with two terminal F on the site for one, so their difference isn't the element's.", "r²SCAN+rVV10": 4.21, "HSE06-D3(BJ)": 4.03, "rev-vdW-DF2": 3.43, "RPBE": 0.83, "ωB97M-V": 4.22}, {"member": "HfF₄(100)", "note": "[Hf with 2 Me₂amd] → [vacancy] + HfF₂(Me₂amd)₂. By a learned potential, the surface with 2 Me₂amd on its Hf atom and 2 F fewer is metastable by about 0.4 eV.", "r²SCAN+rVV10": 4.74, "HSE06-D3(BJ)": 4.1, "rev-vdW-DF2": 3.35, "RPBE": -0.7, "ωB97M-V": 4.76}, {"member": "HfF₄(100) with one added HfF₄ unit", "note": "[Hf with 2 Me₂amd] → [vacancy] + HfF₂(Me₂amd)₂. It starts from a rebuilt surface, 0.09 eV below the prepared one in r²SCAN+rVV10, in which the Hf atom has 6 F as neighbours. HSE06-D3(BJ), rev-vdW-DF2 and above all RPBE put the prepared surface below the rebuilt one, which shifts their values wherever only one side is rebuilt.", "r²SCAN+rVV10": 3.57, "HSE06-D3(BJ)": 3.27, "rev-vdW-DF2": 2.82, "RPBE": 0.33, "ωB97M-V": 3.63}, {"member": "InF₃(01-12)", "note": "[In with 2 Me₂amd] → [vacancy] + InF(Me₂amd)₂. With 2 Me₂amd, 2 of the surface's own F have gone to new sites, and that state's energy includes this, on which the methods can differ much. By a learned potential, the surface with 2 Me₂amd on its In atom and 2 F fewer is metastable by about 1.2 eV.", "r²SCAN+rVV10": 3.83, "HSE06-D3(BJ)": 3.39, "rev-vdW-DF2": 2.99, "RPBE": -0.01}, {"member": "LaF₃(0001)", "note": "[La with 2 Me₂amd] → [vacancy] + LaF(Me₂amd)₂.", "r²SCAN+rVV10": 5.58, "HSE06-D3(BJ)": 5.33, "rev-vdW-DF2": 4.59, "RPBE": 0.86, "ωB97M-V": 5.82}, {"member": "MgF₂(110)", "note": "[Mg with 2 Me₂amd] → [vacancy] + Mg(Me₂amd)₂. By a learned potential, the surface with 2 Me₂amd on its Mg atom and 2 F fewer is metastable by about 1.4 eV. In r²SCAN+rVV10 the vacancy can heal by 1.0 eV. Its own record lists a doubt.", "r²SCAN+rVV10": 4.14, "HSE06-D3(BJ)": 3.92, "rev-vdW-DF2": 3.38, "ωB97M-V": 4.12}, {"member": "NiF₂(110)", "note": "[Ni with 2 Me₂amd] → [vacancy] + Ni(Me₂amd)₂. With 2 Me₂amd, a form with a ligand on a neighbouring atom may lie lower. The Ni ion's spin changes, on which methods differ much. In r²SCAN+rVV10 the vacancy can heal by 0.9 eV. HSE06-D3(BJ) and rev-vdW-DF2 are less sure here. Its own record lists a doubt.", "r²SCAN+rVV10": 4.49, "HSE06-D3(BJ)": 3.89, "rev-vdW-DF2": 2.91, "ωB97M-V": 4.63}, {"member": "ScF₃(100) at its fivefold site", "note": "[Sc with 2 Me₂amd] → [vacancy] + ScF(Me₂amd)₂. By a learned potential, the surface with 2 Me₂amd on its Sc atom and 2 F fewer is metastable by about 1.2 eV. In r²SCAN+rVV10 the vacancy can heal by 0.5 eV. Its own record lists a doubt.", "r²SCAN+rVV10": 4.28, "HSE06-D3(BJ)": 4.59, "rev-vdW-DF2": 3.85, "RPBE": 2.2, "ωB97M-V": 4.36}, {"member": "ScF₃(100) at its sixfold site", "note": "[Sc with 2 Me₂amd] → [vacancy] + ScF(Me₂amd)₂. By a learned potential, the surface with 2 Me₂amd on its Sc atom and 2 F fewer is metastable by about 0.9 eV. Its own record lists a doubt.", "r²SCAN+rVV10": 4.41, "HSE06-D3(BJ)": 4.65, "rev-vdW-DF2": 3.9, "RPBE": 1.97, "ωB97M-V": 4.44}, {"member": "SnF₄(001)", "note": "[Sn with 2 Me₂amd] → [vacancy] + SnF₂(Me₂amd)₂. With 2 Me₂amd, the Sn atom has moved 2.1 Å from its site, and is already partly removed.", "r²SCAN+rVV10": 4.74, "HSE06-D3(BJ)": 4.23, "rev-vdW-DF2": 3.81, "RPBE": 1.12, "ωB97M-V": 4.67}, {"member": "SrF₂(111)", "note": "[Sr with 2 Me₂amd] → [vacancy] + Sr(Me₂amd)₂.", "r²SCAN+rVV10": 4.96, "HSE06-D3(BJ)": 5.06, "rev-vdW-DF2": 4.39, "RPBE": 2.02, "ωB97M-V": 5.04}, {"member": "YF₃(010)", "note": "[Y with 2 Me₂amd] → [vacancy] + YF(Me₂amd)₂. By a learned potential, the surface with 2 Me₂amd on its Y atom and 2 F fewer is metastable by about 0.3 eV.", "r²SCAN+rVV10": 5.51, "HSE06-D3(BJ)": 4.88, "rev-vdW-DF2": 4.44, "RPBE": 0.46, "ωB97M-V": 5.71}, {"member": "ZnF₂(110)", "note": "[Zn with 2 Me₂amd] → [vacancy] + Zn(Me₂amd)₂. By a learned potential, the surface with 2 Me₂amd on its Zn atom and 2 F fewer is metastable by about 0.8 eV. In r²SCAN+rVV10 the vacancy can heal by 0.7 eV.", "r²SCAN+rVV10": 4.08, "HSE06-D3(BJ)": 3.44, "rev-vdW-DF2": 3.23, "RPBE": -0.03, "ωB97M-V": 3.98}, {"member": "ZnF₂(110) with one added ZnF₂ unit", "note": "[Zn with 2 Me₂amd] → [vacancy] + Zn(Me₂amd)₂.", "r²SCAN+rVV10": 3.38, "HSE06-D3(BJ)": 2.89, "rev-vdW-DF2": 2.72, "RPBE": -0.07, "ωB97M-V": 3.3}, {"member": "amorphous AlF₃", "note": "[Al with 2 Me₂amd] → [vacancy] + AlF(Me₂amd)₂. With 2 Me₂amd, 1 of the surface's own F has gone to a new site, and that state's energy includes this, on which the methods can differ much. Its own record lists a doubt.", "r²SCAN+rVV10": 4.56, "HSE06-D3(BJ)": 4.21, "rev-vdW-DF2": 3.91, "RPBE": 1.33, "ωB97M-V": 4.58}, {"member": "amorphous AlOF", "note": "[Al with 2 Me₂amd] → [vacancy] + AlF(Me₂amd)₂. It starts from a rebuilt surface, 0.21 eV below the prepared one in r²SCAN+rVV10, in which the Al atom has 4 F and 2 O as neighbours. An O and an F have also traded sites about 5 Å from that atom, which gives 0.05 eV of that gain. With 2 Me₂amd, 1 of the surface's own O has changed site. That state's energy includes this, on which the methods can differ much. Around the vacancy, 1 of the surface's own O has changed site. That state's energy includes this, on which the methods can differ much. In r²SCAN+rVV10 the vacancy can heal by 0.8 eV. Its own record lists a doubt.", "r²SCAN+rVV10": 4.94, "HSE06-D3(BJ)": 4.59, "rev-vdW-DF2": 3.95, "RPBE": 0.25, "ωB97M-V": 5.04}, {"member": "amorphous Al₂O₃ with 7.2 F per nm²", "note": "[Al with 2 Me₂amd] → [vacancy] + AlF(Me₂amd)₂. With 2 Me₂amd, the Al atom has moved 2.9 Å from its site. The whole face can rebuild to a lower form. Its own record lists a doubt.", "r²SCAN+rVV10": 3.88, "HSE06-D3(BJ)": 3.78, "rev-vdW-DF2": 3.38, "RPBE": 1.12, "ωB97M-V": 3.99}, {"member": "amorphous GaF₃", "note": "[Ga with 2 Me₂amd] → [vacancy] + GaF(Me₂amd)₂. In r²SCAN+rVV10 the vacancy can heal by 0.1 eV. Its own record lists a doubt.", "r²SCAN+rVV10": 3.74, "HSE06-D3(BJ)": 3.38, "rev-vdW-DF2": 3.14, "RPBE": 0.72, "ωB97M-V": 3.76}, {"member": "amorphous HfF₄", "note": "[Hf with 2 Me₂amd] → [vacancy] + HfF₂(Me₂amd)₂. By a learned potential, the surface with 2 Me₂amd on its Hf atom and 2 F fewer is metastable by about 0.6 eV. Its own record lists a doubt.", "r²SCAN+rVV10": 3.55, "HSE06-D3(BJ)": 3.22, "rev-vdW-DF2": 2.59, "ωB97M-V": 3.61}, {"member": "amorphous HfO₂ with 6.7 F per nm²", "note": "[Hf with 2 Me₂amd] → [vacancy] + HfF₂(Me₂amd)₂. It starts from a rebuilt surface, 0.21 eV below the prepared one in r²SCAN+rVV10, in which the Hf atom has 5 F and 1 O as neighbours. An O and an F beside that atom have traded sites. Around the vacancy, 1 of the surface's own O has changed site. That state's energy includes this, on which the methods can differ much. The whole face can rebuild to a lower form. Its own record lists a doubt.", "r²SCAN+rVV10": 4.91, "HSE06-D3(BJ)": 4.76, "rev-vdW-DF2": 3.94, "ωB97M-V": 5.13}, {"member": "fluorinated anatase TiO₂(101), with 10.3 F per nm²", "note": "[Ti with 2 Me₂amd] → [vacancy] + TiF₂(Me₂amd)₂. With 2 Me₂amd, a ligand is mainly bonded to a neighbouring Ti atom. Around the vacancy, 1 of the surface's own O has changed site. That state's energy includes this, on which the methods can differ much. By a learned potential, the surface with 2 Me₂amd on its Ti atom and 2 F fewer is metastable by about 0.2 eV.", "r²SCAN+rVV10": 3.67, "HSE06-D3(BJ)": 3.68, "rev-vdW-DF2": 2.94, "RPBE": -0.21, "ωB97M-V": 3.67}, {"member": "fluorinated bixbyite In₂O₃(111), with 3.4 F per nm²", "note": "[In with 2 Me₂amd] → [vacancy] + InF(Me₂amd)₂. With 2 Me₂amd, 1 of the surface's own F has gone to a new site, and that state's energy includes this, on which the methods can differ much. By a learned potential, the surface with 2 Me₂amd on its In atom and 2 F fewer is metastable by about 1.2 eV.", "r²SCAN+rVV10": 5.14, "HSE06-D3(BJ)": 4.99, "rev-vdW-DF2": 3.96, "RPBE": 0.31, "ωB97M-V": 5.42}, {"member": "fluorinated monoclinic HfO₂(-111), with 18.3 F per nm²", "note": "[Hf with 2 Me₂amd] → [vacancy] + HfF₂(Me₂amd)₂. It starts from a rebuilt surface, 1.19 eV below the prepared one in r²SCAN+rVV10, in which the Hf atom has already come out onto the surface, 6.3 Å from its site, and has 6 F as neighbours. An O and an F have also traded sites 8 Å from that atom, which gives 0.2 eV of that gain. With 2 Me₂amd, 1 of the surface's own O has changed site. That state's energy includes this, on which the methods can differ much. The whole face can rebuild to a lower form. Its own record lists a doubt.", "r²SCAN+rVV10": 3.96, "HSE06-D3(BJ)": 3.88, "rev-vdW-DF2": 3.09, "RPBE": 0.4, "ωB97M-V": 4.07}, {"member": "fluorinated monoclinic ZrO₂(-111), with 18.0 F per nm²", "note": "[Zr with 2 Me₂amd] → [vacancy] + ZrF₂(Me₂amd)₂. It starts from a rebuilt surface, 0.85 eV below the prepared one in r²SCAN+rVV10, in which the Zr atom has already come out onto the surface, 6.4 Å from its site, and has 6 F as neighbours. An O and an F have also traded sites 8 Å from that atom, which gives 0.2 eV of that gain. With 2 Me₂amd, 1 of the surface's own O has changed site. That state's energy includes this, on which the methods can differ much. The whole face can rebuild to a lower form. Its own record lists a doubt.", "r²SCAN+rVV10": 3.87, "HSE06-D3(BJ)": 3.92, "rev-vdW-DF2": 3.12, "RPBE": 0.4, "ωB97M-V": 4.02}, {"member": "fluorinated rutile SnO₂(110), with 9.3 F per nm²", "note": "[Sn with 2 Me₂amd] → [vacancy] + SnF₂(Me₂amd)₂. With 2 Me₂amd, 2 of the surface's own O have changed site. That state's energy includes this, on which the methods can differ much. With 2 Me₂amd, the Sn atom has moved 2.2 Å from its site, and is already partly removed. By a learned potential, the surface with 2 Me₂amd on its Sn atom and 2 F fewer is metastable by about 1.1 eV. Its own record lists a doubt.", "r²SCAN+rVV10": 5.0, "HSE06-D3(BJ)": 4.93, "rev-vdW-DF2": 4.05, "RPBE": 0.98}, {"member": "fluorinated wurtzite ZnO(10-10), with 11.9 F per nm²", "note": "[Zn with 2 Me₂amd] → [vacancy] + Zn(Me₂amd)₂. With 2 Me₂amd, 1 of the surface's own O has changed site. That state's energy includes this, on which the methods can differ much. With 2 Me₂amd, the Zn atom has moved 4.2 Å from its site, and is already partly removed. Around the vacancy, 1 of the surface's own O has changed site. That state's energy includes this, on which the methods can differ much. The whole face can rebuild to a lower form. Its own record lists a doubt.", "r²SCAN+rVV10": 4.13, "HSE06-D3(BJ)": 3.73, "rev-vdW-DF2": 3.35, "RPBE": 0.49, "ωB97M-V": 4.11}, {"member": "fluorinated α-Al₂O₃(0001), with 10.2 F per nm²", "note": "[Al with 2 Me₂amd] → [vacancy] + AlF(Me₂amd)₂. It starts from a rebuilt surface, 0.97 eV below the prepared one in r²SCAN+rVV10, in which the Al atom has moved 5.5 Å and has 3 F and 3 O as neighbours. Its own record lists a doubt.", "r²SCAN+rVV10": 5.9, "HSE06-D3(BJ)": 5.93, "rev-vdW-DF2": 5.29, "RPBE": 2.71, "ωB97M-V": 6.03}, {"member": "fluorinated α-Al₂O₃(0001), with 15.3 F per nm²", "note": "[Al with 2 Me₂amd] → [vacancy] + AlF(Me₂amd)₂. With 2 Me₂amd, the Al atom has moved 3.0 Å from its site, and is already partly removed. Its own record lists a doubt.", "r²SCAN+rVV10": 2.24, "HSE06-D3(BJ)": 2.26, "rev-vdW-DF2": 1.92, "RPBE": 0.14}, {"member": "fluorinated β-Ga₂O₃(010), with 11.6 F per nm²", "note": "[Ga with 2 Me₂amd] → [vacancy] + GaF(Me₂amd)₂. By a learned potential, the surface with 2 Me₂amd on its Ga atom and 2 F fewer is metastable by about 0.4 eV. In r²SCAN+rVV10 the vacancy can heal by 1.2 eV. The whole face can rebuild to a lower form.", "r²SCAN+rVV10": 5.88, "HSE06-D3(BJ)": 5.32, "rev-vdW-DF2": 4.86, "RPBE": 1.33, "ωB97M-V": 6.03}, {"member": "α-AlF₃(01-12) at its fivefold site", "note": "[Al with 2 Me₂amd] → [vacancy] + AlF(Me₂amd)₂. By a learned potential, the surface with 2 Me₂amd on its Al atom and 2 F fewer is metastable by about 2.5 eV. In r²SCAN+rVV10 the vacancy can heal by 0.7 eV.", "r²SCAN+rVV10": 5.12, "HSE06-D3(BJ)": 4.34, "rev-vdW-DF2": 4.05, "ωB97M-V": 5.12}, {"member": "α-AlF₃(01-12) at its sixfold site", "note": "[Al with 2 Me₂amd] → [vacancy] + AlF(Me₂amd)₂. By a learned potential, the surface with 2 Me₂amd on its Al atom and 2 F fewer is metastable by about 2.3 eV. In r²SCAN+rVV10 the vacancy can heal by 0.8 eV.", "r²SCAN+rVV10": 5.4, "HSE06-D3(BJ)": 4.66, "rev-vdW-DF2": 4.31, "ωB97M-V": 5.41}, {"member": "α-AlF₃(01-12) with one added AlF₃ unit", "note": "[Al with 2 Me₂amd] → [vacancy] + AlF(Me₂amd)₂. By a learned potential, the surface with 2 Me₂amd on its Al atom and 2 F fewer is metastable by about 0.7 eV.", "r²SCAN+rVV10": 3.85, "HSE06-D3(BJ)": 3.49, "rev-vdW-DF2": 3.24, "RPBE": 0.98, "ωB97M-V": 3.82}, {"member": "α-AlF₃(11-20)", "note": "[Al with 2 Me₂amd] → [vacancy] + AlF(Me₂amd)₂. In r²SCAN+rVV10 the vacancy can heal by 0.9 eV.", "r²SCAN+rVV10": 5.8, "HSE06-D3(BJ)": 5.28, "rev-vdW-DF2": 4.84, "RPBE": 1.56, "ωB97M-V": 5.72}, {"member": "β-PbF₂(111)", "note": "[Pb with 2 Me₂amd] → [vacancy] + Pb(Me₂amd)₂. With 2 Me₂amd, 1 of the surface's own F has gone to a new site, and that state's energy includes this, on which the methods can differ much. With a first anionic ligand this site rebuilds locally, which in three cases gained only 0.1 to 0.2 eV in r²SCAN+rVV10. The other methods probably differ mostly over that, and not over the exchange. The vacancy rebuilds likewise. The whole face can rebuild to a lower form. Its own record lists a doubt.", "r²SCAN+rVV10": 1.86, "HSE06-D3(BJ)": 2.13, "rev-vdW-DF2": 1.9, "RPBE": -0.07, "ωB97M-V": 1.95}, {"member": "β-ZrF₄(-111)", "note": "[Zr with 2 Me₂amd] → [vacancy] + ZrF₂(Me₂amd)₂. With 2 Me₂amd, the Zr atom has moved 3.3 Å from its site, and is already partly removed.", "r²SCAN+rVV10": 3.6, "HSE06-D3(BJ)": 3.13, "rev-vdW-DF2": 2.78, "RPBE": -0.63, "ωB97M-V": 3.58}, {"member": "β-ZrF₄(100)", "note": "[Zr with 2 Me₂amd] → [vacancy] + ZrF₂(Me₂amd)₂.", "r²SCAN+rVV10": 4.49, "HSE06-D3(BJ)": 3.95, "rev-vdW-DF2": 3.2, "RPBE": -0.83, "ωB97M-V": 4.48}, {"member": "β-ZrF₄(100) with one added ZrF₄ unit", "note": "[Zr with 2 Me₂amd] → [vacancy] + ZrF₂(Me₂amd)₂. It starts from a rebuilt surface, 0.06 eV below the prepared one in r²SCAN+rVV10, in which the Zr atom has 6 F as neighbours. HSE06-D3(BJ), rev-vdW-DF2 and above all RPBE put the prepared surface below the rebuilt one, which shifts their values wherever only one side is rebuilt. With 2 Me₂amd, the Zr atom has moved 2.1 Å from its place in the rebuilt surface, and is already partly removed.", "r²SCAN+rVV10": 3.46, "HSE06-D3(BJ)": 3.18, "rev-vdW-DF2": 2.73, "RPBE": 0.17, "ωB97M-V": 3.48}]}, {"quantity": "the energy of the whole removal from this site, in eV", "methods_and_checks": ["A model of a step in thermal atomic layer etching. Materials and reagents are varied systematically, so this pair needn't be a known or workable etch. Each value is the energy of its equation's right side less the left, so a large positive one is a very unfavourable step. What isn't in square brackets is a gas. Each gas is the one written molecule, though some would condense or form dimers, as those of Al and Ga do strongly. Plane-wave PAW DFT, with no zero-point terms. Learned potentials proposed the structures, r²SCAN+rVV10 converged them, and any other method is a single point on those. RPBE has no dispersion term, so can put a state that dispersion binds, as it does a large adsorbed molecule, far too high. This sort missed our check against the temperatures at which chlorosilanes and TiCl₄ begin to etch fluoride powders, which tests only an order. Over 17 cases, the energy of an atom's whole removal from one flat face in r²SCAN+rVV10 put 28 of 38 like pairs (74%) in the measured order, where the mark was 75% and chance gives 50%. Those cases rest on seven slabs, and no other ligand or sort of surface was tested. With two or more ligands on the atom, one search alone can miss a far lower form. "], "members": [{"member": "BaF₂(111)", "note": "[surface] + 2 H(Me₂amd) → [vacancy] + Ba(Me₂amd)₂ + 2 HF.", "r²SCAN+rVV10": 7.39, "HSE06-D3(BJ)": 7.14, "rev-vdW-DF2": 6.94, "RPBE": 5.96, "ωB97M-V": 7.52}, {"member": "CaF₂(111)", "note": "[surface] + 2 H(Me₂amd) → [vacancy] + Ca(Me₂amd)₂ + 2 HF.", "r²SCAN+rVV10": 7.2, "HSE06-D3(BJ)": 6.97, "rev-vdW-DF2": 6.64, "RPBE": 5.65, "ωB97M-V": 7.26}, {"member": "CdF₂(111)", "note": "[surface] + 2 H(Me₂amd) → [vacancy] + Cd(Me₂amd)₂ + 2 HF.", "r²SCAN+rVV10": 4.64, "HSE06-D3(BJ)": 4.0, "rev-vdW-DF2": 3.75, "RPBE": 2.7, "ωB97M-V": 4.58}, {"member": "GaF₃(01-12) at its fivefold site", "note": "[surface] + 2 H(Me₂amd) → [vacancy] + GaF(Me₂amd)₂ + 2 HF. In r²SCAN+rVV10 the vacancy can heal by 1.1 eV.", "r²SCAN+rVV10": 4.28, "HSE06-D3(BJ)": 3.69, "rev-vdW-DF2": 3.33, "RPBE": 2.25, "ωB97M-V": 4.1}, {"member": "GaF₃(01-12) at its sixfold site", "note": "[surface] + 2 H(Me₂amd) → [vacancy] + GaF(Me₂amd)₂ + 2 HF. In r²SCAN+rVV10 the vacancy can heal by 1.0 eV.", "r²SCAN+rVV10": 4.19, "HSE06-D3(BJ)": 3.56, "rev-vdW-DF2": 3.22, "RPBE": 2.03, "ωB97M-V": 3.94}, {"member": "HfF₄(-111)", "note": "[surface] + 2 H(Me₂amd) → [vacancy] + HfF₂(Me₂amd)₂ + 2 HF. This slab ends otherwise than ZrF₄'s of the same face, with two terminal F on the site for one, so their difference isn't the element's.", "r²SCAN+rVV10": 3.6, "HSE06-D3(BJ)": 3.32, "rev-vdW-DF2": 3.06, "RPBE": 2.38, "ωB97M-V": 3.47}, {"member": "HfF₄(100)", "note": "[surface] + 2 H(Me₂amd) → [vacancy] + HfF₂(Me₂amd)₂ + 2 HF.", "r²SCAN+rVV10": 4.29, "HSE06-D3(BJ)": 3.75, "rev-vdW-DF2": 3.4, "RPBE": 2.03, "ωB97M-V": 4.21}, {"member": "HfF₄(100) with one added HfF₄ unit", "note": "[surface] + 2 H(Me₂amd) → [vacancy] + HfF₂(Me₂amd)₂ + 2 HF. It starts from a rebuilt surface, 0.09 eV below the prepared one in r²SCAN+rVV10, in which the Hf atom has 6 F as neighbours. HSE06-D3(BJ), rev-vdW-DF2 and above all RPBE put the prepared surface below the rebuilt one, which shifts their values wherever only one side is rebuilt.", "r²SCAN+rVV10": 2.86, "HSE06-D3(BJ)": 2.13, "rev-vdW-DF2": 1.98, "ωB97M-V": 2.79}, {"member": "InF₃(01-12)", "note": "[surface] + 2 H(Me₂amd) → [vacancy] + InF(Me₂amd)₂ + 2 HF.", "r²SCAN+rVV10": 4.01, "HSE06-D3(BJ)": 3.49, "rev-vdW-DF2": 3.11, "RPBE": 2.16, "ωB97M-V": 3.84}, {"member": "LaF₃(0001)", "note": "[surface] + 2 H(Me₂amd) → [vacancy] + LaF(Me₂amd)₂ + 2 HF.", "r²SCAN+rVV10": 7.32, "HSE06-D3(BJ)": 6.7, "rev-vdW-DF2": 6.36, "RPBE": 4.41, "ωB97M-V": 7.43}, {"member": "MgF₂(110)", "note": "[surface] + 2 H(Me₂amd) → [vacancy] + Mg(Me₂amd)₂ + 2 HF. In r²SCAN+rVV10 the vacancy can heal by 1.0 eV. Its own record lists a doubt.", "r²SCAN+rVV10": 6.37, "HSE06-D3(BJ)": 6.03, "rev-vdW-DF2": 5.71, "RPBE": 4.81, "ωB97M-V": 6.18}, {"member": "NiF₂(110)", "note": "[surface] + 2 H(Me₂amd) → [vacancy] + Ni(Me₂amd)₂ + 2 HF. The Ni ion's spin changes, on which methods differ much. In r²SCAN+rVV10 the vacancy can heal by 0.9 eV. HSE06-D3(BJ) and rev-vdW-DF2 are less sure here. Its own record lists a doubt.", "r²SCAN+rVV10": 4.68, "HSE06-D3(BJ)": 4.42, "rev-vdW-DF2": 2.77, "RPBE": 2.05, "ωB97M-V": 4.92}, {"member": "ScF₃(100) at its fivefold site", "note": "[surface] + 2 H(Me₂amd) → [vacancy] + ScF(Me₂amd)₂ + 2 HF. In r²SCAN+rVV10 the vacancy can heal by 0.5 eV. Its own record lists a doubt.", "r²SCAN+rVV10": 5.45, "HSE06-D3(BJ)": 5.8, "rev-vdW-DF2": 5.27, "RPBE": 5.41, "ωB97M-V": 5.45}, {"member": "ScF₃(100) at its sixfold site", "note": "[surface] + 2 H(Me₂amd) → [vacancy] + ScF(Me₂amd)₂ + 2 HF. Its own record lists a doubt.", "r²SCAN+rVV10": 4.99, "HSE06-D3(BJ)": 5.34, "rev-vdW-DF2": 4.83, "RPBE": 5.04, "ωB97M-V": 4.95}, {"member": "SnF₄(001)", "note": "[surface] + 2 H(Me₂amd) → [vacancy] + SnF₂(Me₂amd)₂ + 2 HF.", "r²SCAN+rVV10": 3.81, "HSE06-D3(BJ)": 3.21, "rev-vdW-DF2": 2.58, "RPBE": 1.28, "ωB97M-V": 3.56}, {"member": "SrF₂(111)", "note": "[surface] + 2 H(Me₂amd) → [vacancy] + Sr(Me₂amd)₂ + 2 HF.", "r²SCAN+rVV10": 7.64, "HSE06-D3(BJ)": 7.38, "rev-vdW-DF2": 7.12, "RPBE": 6.15, "ωB97M-V": 7.67}, {"member": "YF₃(010)", "note": "[surface] + 2 H(Me₂amd) → [vacancy] + YF(Me₂amd)₂ + 2 HF.", "r²SCAN+rVV10": 6.99, "HSE06-D3(BJ)": 6.26, "rev-vdW-DF2": 6.07, "RPBE": 4.33, "ωB97M-V": 7.04}, {"member": "ZnF₂(110)", "note": "[surface] + 2 H(Me₂amd) → [vacancy] + Zn(Me₂amd)₂ + 2 HF. In r²SCAN+rVV10 the vacancy can heal by 0.7 eV.", "r²SCAN+rVV10": 3.95, "HSE06-D3(BJ)": 3.45, "rev-vdW-DF2": 3.15, "RPBE": 2.16, "ωB97M-V": 3.82}, {"member": "ZnF₂(110) with one added ZnF₂ unit", "note": "[surface] + 2 H(Me₂amd) → [vacancy] + Zn(Me₂amd)₂ + 2 HF.", "r²SCAN+rVV10": 2.49, "HSE06-D3(BJ)": 2.02, "rev-vdW-DF2": 1.84, "RPBE": 1.05, "ωB97M-V": 2.37}, {"member": "amorphous AlF₃", "note": "[surface] + 2 H(Me₂amd) → [vacancy] + AlF(Me₂amd)₂ + 2 HF. Its own record lists a doubt.", "r²SCAN+rVV10": 4.59, "HSE06-D3(BJ)": 4.0, "rev-vdW-DF2": 3.93, "RPBE": 2.96, "ωB97M-V": 4.42}, {"member": "amorphous AlOF", "note": "[surface] + 2 H(Me₂amd) → [vacancy] + AlF(Me₂amd)₂ + 2 HF. It starts from a rebuilt surface, 0.21 eV below the prepared one in r²SCAN+rVV10, in which the Al atom has 4 F and 2 O as neighbours. An O and an F have also traded sites about 5 Å from that atom, which gives 0.05 eV of that gain. Around the vacancy, 1 of the surface's own O has changed site. That state's energy includes this, on which the methods can differ much. In r²SCAN+rVV10 the vacancy can heal by 0.8 eV. Its own record lists a doubt.", "r²SCAN+rVV10": 5.77, "HSE06-D3(BJ)": 5.3, "rev-vdW-DF2": 4.84, "RPBE": 3.33, "ωB97M-V": 5.63}, {"member": "amorphous Al₂O₃ with 7.2 F per nm²", "note": "[surface] + 2 H(Me₂amd) → [vacancy] + AlF(Me₂amd)₂ + 2 HF. The whole face can rebuild to a lower form. Its own record lists a doubt.", "r²SCAN+rVV10": 3.52, "HSE06-D3(BJ)": 3.28, "rev-vdW-DF2": 3.01, "RPBE": 2.28, "ωB97M-V": 3.37}, {"member": "amorphous GaF₃", "note": "[surface] + 2 H(Me₂amd) → [vacancy] + GaF(Me₂amd)₂ + 2 HF. In r²SCAN+rVV10 the vacancy can heal by 0.1 eV. Its own record lists a doubt.", "r²SCAN+rVV10": 2.63, "HSE06-D3(BJ)": 2.23, "rev-vdW-DF2": 2.05, "RPBE": 1.66, "ωB97M-V": 2.53}, {"member": "amorphous HfF₄", "note": "[surface] + 2 H(Me₂amd) → [vacancy] + HfF₂(Me₂amd)₂ + 2 HF. Its own record lists a doubt.", "r²SCAN+rVV10": 3.64, "HSE06-D3(BJ)": 3.25, "rev-vdW-DF2": 2.94, "RPBE": 1.93, "ωB97M-V": 3.58}, {"member": "amorphous HfO₂ with 6.7 F per nm²", "note": "[surface] + 2 H(Me₂amd) → [vacancy] + HfF₂(Me₂amd)₂ + 2 HF. It starts from a rebuilt surface, 0.21 eV below the prepared one in r²SCAN+rVV10, in which the Hf atom has 5 F and 1 O as neighbours. An O and an F beside that atom have traded sites. Around the vacancy, 1 of the surface's own O has changed site. That state's energy includes this, on which the methods can differ much. The whole face can rebuild to a lower form. Its own record lists a doubt.", "r²SCAN+rVV10": 5.17, "HSE06-D3(BJ)": 4.79, "rev-vdW-DF2": 4.34, "RPBE": 3.19, "ωB97M-V": 5.19}, {"member": "fluorinated anatase TiO₂(101), with 10.3 F per nm²", "note": "[surface] + 2 H(Me₂amd) → [vacancy] + TiF₂(Me₂amd)₂ + 2 HF. Around the vacancy, 1 of the surface's own O has changed site. That state's energy includes this, on which the methods can differ much.", "r²SCAN+rVV10": 4.48, "HSE06-D3(BJ)": 4.42, "rev-vdW-DF2": 3.8, "RPBE": 2.79, "ωB97M-V": 4.42}, {"member": "fluorinated bixbyite In₂O₃(111), with 3.4 F per nm²", "note": "[surface] + 2 H(Me₂amd) → [vacancy] + InF(Me₂amd)₂ + 2 HF.", "r²SCAN+rVV10": 5.81, "HSE06-D3(BJ)": 5.25, "rev-vdW-DF2": 4.8, "RPBE": 3.55, "ωB97M-V": 5.85}, {"member": "fluorinated monoclinic HfO₂(-111), with 18.3 F per nm²", "note": "[surface] + 2 H(Me₂amd) → [vacancy] + HfF₂(Me₂amd)₂ + 2 HF. It starts from a rebuilt surface, 1.19 eV below the prepared one in r²SCAN+rVV10, in which the Hf atom has already come out onto the surface, 6.3 Å from its site, and has 6 F as neighbours. An O and an F have also traded sites 8 Å from that atom, which gives 0.2 eV of that gain. The whole face can rebuild to a lower form. Its own record lists a doubt.", "HSE06-D3(BJ)": 3.11, "rev-vdW-DF2": 2.9, "RPBE": 2.25, "ωB97M-V": 3.39}, {"member": "fluorinated monoclinic ZrO₂(-111), with 18.0 F per nm²", "note": "[surface] + 2 H(Me₂amd) → [vacancy] + ZrF₂(Me₂amd)₂ + 2 HF. It starts from a rebuilt surface, 0.85 eV below the prepared one in r²SCAN+rVV10, in which the Zr atom has already come out onto the surface, 6.4 Å from its site, and has 6 F as neighbours. An O and an F have also traded sites 8 Å from that atom, which gives 0.2 eV of that gain. The whole face can rebuild to a lower form. Its own record lists a doubt.", "r²SCAN+rVV10": 3.49, "HSE06-D3(BJ)": 3.17, "rev-vdW-DF2": 2.98, "RPBE": 2.3, "ωB97M-V": 3.44}, {"member": "fluorinated rutile SnO₂(110), with 9.3 F per nm²", "note": "[surface] + 2 H(Me₂amd) → [vacancy] + SnF₂(Me₂amd)₂ + 2 HF. Its own record lists a doubt.", "r²SCAN+rVV10": 5.2, "HSE06-D3(BJ)": 4.91, "rev-vdW-DF2": 3.99, "RPBE": 2.48, "ωB97M-V": 5.25}, {"member": "fluorinated wurtzite ZnO(10-10), with 11.9 F per nm²", "note": "[surface] + 2 H(Me₂amd) → [vacancy] + Zn(Me₂amd)₂ + 2 HF. Around the vacancy, 1 of the surface's own O has changed site. That state's energy includes this, on which the methods can differ much. The whole face can rebuild to a lower form. Its own record lists a doubt.", "r²SCAN+rVV10": 2.69, "HSE06-D3(BJ)": 2.45, "rev-vdW-DF2": 2.27, "RPBE": 1.74, "ωB97M-V": 2.65}, {"member": "fluorinated α-Al₂O₃(0001), with 10.2 F per nm²", "note": "[surface] + 2 H(Me₂amd) → [vacancy] + AlF(Me₂amd)₂ + 2 HF. It starts from a rebuilt surface, 0.97 eV below the prepared one in r²SCAN+rVV10, in which the Al atom has moved 5.5 Å and has 3 F and 3 O as neighbours. Its own record lists a doubt.", "r²SCAN+rVV10": 4.65, "HSE06-D3(BJ)": 4.36, "rev-vdW-DF2": 4.13, "RPBE": 3.39, "ωB97M-V": 4.52}, {"member": "fluorinated α-Al₂O₃(0001), with 15.3 F per nm²", "note": "[surface] + 2 H(Me₂amd) → [vacancy] + AlF(Me₂amd)₂ + 2 HF. Its own record lists a doubt.", "r²SCAN+rVV10": 5.06, "HSE06-D3(BJ)": 4.67, "rev-vdW-DF2": 4.25, "RPBE": 2.98, "ωB97M-V": 4.89}, {"member": "fluorinated β-Ga₂O₃(010), with 11.6 F per nm²", "note": "[surface] + 2 H(Me₂amd) → [vacancy] + GaF(Me₂amd)₂ + 2 HF. In r²SCAN+rVV10 the vacancy can heal by 1.2 eV. The whole face can rebuild to a lower form.", "r²SCAN+rVV10": 4.49, "HSE06-D3(BJ)": 3.81, "rev-vdW-DF2": 3.58, "RPBE": 2.18, "ωB97M-V": 4.46}, {"member": "α-AlF₃(01-12) at its fivefold site", "note": "[surface] + 2 H(Me₂amd) → [vacancy] + AlF(Me₂amd)₂ + 2 HF. In r²SCAN+rVV10 the vacancy can heal by 0.7 eV.", "r²SCAN+rVV10": 5.89, "HSE06-D3(BJ)": 5.3, "rev-vdW-DF2": 5.0, "RPBE": 3.77, "ωB97M-V": 5.68}, {"member": "α-AlF₃(01-12) at its sixfold site", "note": "[surface] + 2 H(Me₂amd) → [vacancy] + AlF(Me₂amd)₂ + 2 HF. In r²SCAN+rVV10 the vacancy can heal by 0.8 eV.", "r²SCAN+rVV10": 5.96, "HSE06-D3(BJ)": 5.37, "rev-vdW-DF2": 5.06, "RPBE": 3.85, "ωB97M-V": 5.74}, {"member": "α-AlF₃(01-12) with one added AlF₃ unit", "note": "[surface] + 2 H(Me₂amd) → [vacancy] + AlF(Me₂amd)₂ + 2 HF.", "r²SCAN+rVV10": 3.71, "HSE06-D3(BJ)": 3.26, "rev-vdW-DF2": 3.1, "RPBE": 2.35, "ωB97M-V": 3.53}, {"member": "α-AlF₃(11-20)", "note": "[surface] + 2 H(Me₂amd) → [vacancy] + AlF(Me₂amd)₂ + 2 HF. In r²SCAN+rVV10 the vacancy can heal by 0.9 eV.", "r²SCAN+rVV10": 4.48, "HSE06-D3(BJ)": 3.98, "rev-vdW-DF2": 3.77, "RPBE": 2.77, "ωB97M-V": 4.27}, {"member": "β-PbF₂(111)", "note": "[surface] + 2 H(Me₂amd) → [vacancy] + Pb(Me₂amd)₂ + 2 HF. With a first anionic ligand this site rebuilds locally, which in three cases gained only 0.1 to 0.2 eV in r²SCAN+rVV10. The other methods probably differ mostly over that, and not over the exchange. The vacancy rebuilds likewise. The whole face can rebuild to a lower form. Its own record lists a doubt.", "r²SCAN+rVV10": 3.32, "HSE06-D3(BJ)": 3.58, "rev-vdW-DF2": 3.83, "RPBE": 3.91, "ωB97M-V": 3.41}, {"member": "β-ZrF₄(-111)", "note": "[surface] + 2 H(Me₂amd) → [vacancy] + ZrF₂(Me₂amd)₂ + 2 HF.", "r²SCAN+rVV10": 3.57, "HSE06-D3(BJ)": 3.12, "rev-vdW-DF2": 2.91, "RPBE": 1.94, "ωB97M-V": 3.48}, {"member": "β-ZrF₄(100)", "note": "[surface] + 2 H(Me₂amd) → [vacancy] + ZrF₂(Me₂amd)₂ + 2 HF.", "r²SCAN+rVV10": 4.28, "HSE06-D3(BJ)": 3.8, "rev-vdW-DF2": 3.45, "RPBE": 2.06, "ωB97M-V": 4.23}, {"member": "β-ZrF₄(100) with one added ZrF₄ unit", "note": "[surface] + 2 H(Me₂amd) → [vacancy] + ZrF₂(Me₂amd)₂ + 2 HF. It starts from a rebuilt surface, 0.06 eV below the prepared one in r²SCAN+rVV10, in which the Zr atom has 6 F as neighbours. HSE06-D3(BJ), rev-vdW-DF2 and above all RPBE put the prepared surface below the rebuilt one, which shifts their values wherever only one side is rebuilt.", "r²SCAN+rVV10": 2.93, "HSE06-D3(BJ)": 2.24, "rev-vdW-DF2": 2.09, "ωB97M-V": 2.85}]}, {"quantity": "the energy of the whole removal from the bulk crystal, in eV", "methods_and_checks": ["A model of a step in thermal atomic layer etching. Materials and reagents are varied systematically, so this pair needn't be a known or workable etch. Each value is the energy of its equation's right side less the left, so a large positive one is a very unfavourable step. What isn't in square brackets is a gas. Each gas is the one written molecule, though some would condense or form dimers, as those of Al and Ga do strongly. Plane-wave PAW DFT, with no zero-point terms. Learned potentials proposed the structures, r²SCAN+rVV10 converged them, and any other method is a single point on those. RPBE has no dispersion term, so can put a state that dispersion binds, as it does a large adsorbed molecule, far too high. This sort missed our check against the temperatures at which chlorosilanes and TiCl₄ begin to etch fluoride powders, which tests only an order. Over 17 cases, the energy of an atom's whole removal from one flat face in r²SCAN+rVV10 put 28 of 38 like pairs (74%) in the measured order, where the mark was 75% and chance gives 50%. Those cases rest on seven slabs, and no other ligand or sort of surface was tested. With two or more ligands on the atom, one search alone can miss a far lower form. "], "members": [{"member": "BaF₂(111)", "note": "[Ba's share of the crystal] + 2 H(Me₂amd) → Ba(Me₂amd)₂ + 2 HF. It doesn't depend on the face.", "r²SCAN+rVV10": 5.45, "HSE06-D3(BJ)": 5.29, "rev-vdW-DF2": 5.12, "RPBE": 4.44, "ωB97M-V": 5.47}, {"member": "CaF₂(111)", "note": "[Ca's share of the crystal] + 2 H(Me₂amd) → Ca(Me₂amd)₂ + 2 HF. It doesn't depend on the face.", "r²SCAN+rVV10": 5.26, "HSE06-D3(BJ)": 5.08, "rev-vdW-DF2": 4.84, "RPBE": 4.1, "ωB97M-V": 5.2}, {"member": "CdF₂(111)", "note": "[Cd's share of the crystal] + 2 H(Me₂amd) → Cd(Me₂amd)₂ + 2 HF. It doesn't depend on the face.", "r²SCAN+rVV10": 3.17, "HSE06-D3(BJ)": 2.73, "rev-vdW-DF2": 2.49, "RPBE": 1.79, "ωB97M-V": 3.06}, {"member": "GaF₃(01-12) at its fivefold site", "note": "[Ga's share of the crystal] + 2 H(Me₂amd) → GaF(Me₂amd)₂ + 2 HF. It doesn't depend on the face.", "r²SCAN+rVV10": 2.45, "HSE06-D3(BJ)": 1.98, "rev-vdW-DF2": 1.81, "RPBE": 1.11, "ωB97M-V": 2.3}, {"member": "GaF₃(01-12) at its sixfold site", "note": "[Ga's share of the crystal] + 2 H(Me₂amd) → GaF(Me₂amd)₂ + 2 HF. It doesn't depend on the face.", "r²SCAN+rVV10": 2.45, "HSE06-D3(BJ)": 1.98, "rev-vdW-DF2": 1.81, "RPBE": 1.11, "ωB97M-V": 2.3}, {"member": "HfF₄(-111)", "note": "[Hf's share of the crystal] + 2 H(Me₂amd) → HfF₂(Me₂amd)₂ + 2 HF. It doesn't depend on the face.", "r²SCAN+rVV10": 3.37, "HSE06-D3(BJ)": 2.91, "rev-vdW-DF2": 2.69, "RPBE": 1.71, "ωB97M-V": 3.3}, {"member": "HfF₄(100)", "note": "[Hf's share of the crystal] + 2 H(Me₂amd) → HfF₂(Me₂amd)₂ + 2 HF. It doesn't depend on the face.", "r²SCAN+rVV10": 3.37, "HSE06-D3(BJ)": 2.91, "rev-vdW-DF2": 2.69, "RPBE": 1.71, "ωB97M-V": 3.3}, {"member": "HfF₄(100) with one added HfF₄ unit", "note": "[Hf's share of the crystal] + 2 H(Me₂amd) → HfF₂(Me₂amd)₂ + 2 HF. It doesn't depend on the face.", "r²SCAN+rVV10": 3.37, "HSE06-D3(BJ)": 2.91, "rev-vdW-DF2": 2.69, "RPBE": 1.71, "ωB97M-V": 3.3}, {"member": "InF₃(01-12)", "note": "[In's share of the crystal] + 2 H(Me₂amd) → InF(Me₂amd)₂ + 2 HF. It doesn't depend on the face.", "r²SCAN+rVV10": 2.82, "HSE06-D3(BJ)": 2.41, "rev-vdW-DF2": 2.2, "RPBE": 1.61, "ωB97M-V": 2.68}, {"member": "LaF₃(0001)", "note": "[La's share of the crystal] + 2 H(Me₂amd) → LaF(Me₂amd)₂ + 2 HF. It doesn't depend on the face.", "r²SCAN+rVV10": 5.59, "HSE06-D3(BJ)": 5.23, "rev-vdW-DF2": 4.97, "RPBE": 3.75, "ωB97M-V": 5.66}, {"member": "MgF₂(110)", "note": "[Mg's share of the crystal] + 2 H(Me₂amd) → Mg(Me₂amd)₂ + 2 HF. It doesn't depend on the face. Its own record lists a doubt.", "r²SCAN+rVV10": 4.53, "HSE06-D3(BJ)": 4.31, "rev-vdW-DF2": 4.1, "RPBE": 3.48, "ωB97M-V": 4.41}, {"member": "NiF₂(110)", "note": "[Ni's share of the crystal] + 2 H(Me₂amd) → Ni(Me₂amd)₂ + 2 HF. The Ni ion's spin changes, on which methods differ much. It doesn't depend on the face. Its own record lists a doubt.", "r²SCAN+rVV10": 2.71, "HSE06-D3(BJ)": 2.61, "rev-vdW-DF2": 1.25, "RPBE": 0.96, "ωB97M-V": 2.93}, {"member": "ScF₃(100) at its fivefold site", "note": "[Sc's share of the crystal] + 2 H(Me₂amd) → ScF(Me₂amd)₂ + 2 HF. It doesn't depend on the face. Its own record lists a doubt.", "r²SCAN+rVV10": 4.18, "HSE06-D3(BJ)": 3.97, "rev-vdW-DF2": 3.76, "RPBE": 3.32, "ωB97M-V": 4.15}, {"member": "ScF₃(100) at its sixfold site", "note": "[Sc's share of the crystal] + 2 H(Me₂amd) → ScF(Me₂amd)₂ + 2 HF. It doesn't depend on the face. Its own record lists a doubt.", "r²SCAN+rVV10": 4.18, "HSE06-D3(BJ)": 3.97, "rev-vdW-DF2": 3.76, "RPBE": 3.32, "ωB97M-V": 4.15}, {"member": "SnF₄(001)", "note": "[Sn's share of the crystal] + 2 H(Me₂amd) → SnF₂(Me₂amd)₂ + 2 HF. It doesn't depend on the face.", "r²SCAN+rVV10": 1.38, "HSE06-D3(BJ)": 0.91, "rev-vdW-DF2": 0.77, "RPBE": 0.11, "ωB97M-V": 1.22}, {"member": "SrF₂(111)", "note": "[Sr's share of the crystal] + 2 H(Me₂amd) → Sr(Me₂amd)₂ + 2 HF. It doesn't depend on the face.", "r²SCAN+rVV10": 5.48, "HSE06-D3(BJ)": 5.31, "rev-vdW-DF2": 5.1, "RPBE": 4.39, "ωB97M-V": 5.43}, {"member": "YF₃(010)", "note": "[Y's share of the crystal] + 2 H(Me₂amd) → YF(Me₂amd)₂ + 2 HF. It doesn't depend on the face.", "r²SCAN+rVV10": 5.24, "HSE06-D3(BJ)": 4.79, "rev-vdW-DF2": 4.59, "RPBE": 3.43, "ωB97M-V": 5.2}, {"member": "ZnF₂(110)", "note": "[Zn's share of the crystal] + 2 H(Me₂amd) → Zn(Me₂amd)₂ + 2 HF. It doesn't depend on the face.", "r²SCAN+rVV10": 2.78, "HSE06-D3(BJ)": 2.44, "rev-vdW-DF2": 2.22, "RPBE": 1.6, "ωB97M-V": 2.7}, {"member": "ZnF₂(110) with one added ZnF₂ unit", "note": "[Zn's share of the crystal] + 2 H(Me₂amd) → Zn(Me₂amd)₂ + 2 HF. It doesn't depend on the face.", "r²SCAN+rVV10": 2.78, "HSE06-D3(BJ)": 2.44, "rev-vdW-DF2": 2.22, "RPBE": 1.6, "ωB97M-V": 2.7}, {"member": "α-AlF₃(01-12) at its fivefold site", "note": "[Al's share of the crystal] + 2 H(Me₂amd) → AlF(Me₂amd)₂ + 2 HF. It doesn't depend on the face.", "r²SCAN+rVV10": 3.63, "HSE06-D3(BJ)": 3.2, "rev-vdW-DF2": 3.08, "RPBE": 2.34, "ωB97M-V": 3.47}, {"member": "α-AlF₃(01-12) at its sixfold site", "note": "[Al's share of the crystal] + 2 H(Me₂amd) → AlF(Me₂amd)₂ + 2 HF. It doesn't depend on the face.", "r²SCAN+rVV10": 3.63, "HSE06-D3(BJ)": 3.2, "rev-vdW-DF2": 3.08, "RPBE": 2.34, "ωB97M-V": 3.47}, {"member": "α-AlF₃(01-12) with one added AlF₃ unit", "note": "[Al's share of the crystal] + 2 H(Me₂amd) → AlF(Me₂amd)₂ + 2 HF. It doesn't depend on the face.", "r²SCAN+rVV10": 3.63, "HSE06-D3(BJ)": 3.2, "rev-vdW-DF2": 3.08, "RPBE": 2.34, "ωB97M-V": 3.47}, {"member": "α-AlF₃(11-20)", "note": "[Al's share of the crystal] + 2 H(Me₂amd) → AlF(Me₂amd)₂ + 2 HF. It doesn't depend on the face.", "r²SCAN+rVV10": 3.63, "HSE06-D3(BJ)": 3.2, "rev-vdW-DF2": 3.08, "RPBE": 2.34, "ωB97M-V": 3.47}, {"member": "β-PbF₂(111)", "note": "[Pb's share of the crystal] + 2 H(Me₂amd) → Pb(Me₂amd)₂ + 2 HF. It doesn't depend on the face. Its own record lists a doubt.", "r²SCAN+rVV10": 3.05, "HSE06-D3(BJ)": 2.84, "rev-vdW-DF2": 2.81, "RPBE": 2.38, "ωB97M-V": 3.04}, {"member": "β-ZrF₄(-111)", "note": "[Zr's share of the crystal] + 2 H(Me₂amd) → ZrF₂(Me₂amd)₂ + 2 HF. It doesn't depend on the face.", "HSE06-D3(BJ)": 2.99, "rev-vdW-DF2": 2.77, "RPBE": 1.79}, {"member": "β-ZrF₄(100)", "note": "[Zr's share of the crystal] + 2 H(Me₂amd) → ZrF₂(Me₂amd)₂ + 2 HF. It doesn't depend on the face.", "HSE06-D3(BJ)": 2.99, "rev-vdW-DF2": 2.77, "RPBE": 1.79}, {"member": "β-ZrF₄(100) with one added ZrF₄ unit", "note": "[Zr's share of the crystal] + 2 H(Me₂amd) → ZrF₂(Me₂amd)₂ + 2 HF. It doesn't depend on the face.", "HSE06-D3(BJ)": 2.99, "rev-vdW-DF2": 2.77, "RPBE": 1.79}]}]}